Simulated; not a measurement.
{"material": "amorphous C₄₅N₂₆Si₂₁H₈ at 2.887 g/cm³", "nominal_atomic_percent": {"C": 45.0, "H": 8.0, "N": 26.0, "Si": 21.0}, "how_its_cells_were_made": "Learned potentials (NEPs) cooled 6 melts of about 106 atoms (starting temperature 4000 K) at 8.8 to 35 K/ps, at the stated density. Of several coolings of each, the amorphous one of lowest energy was annealed by the learned potential PET-MAD. The amorphous ones were 5 from NEP89. VASP, in r²SCAN+rVV10 without spin, then relaxed each glass's atoms at 0 K. Springs hindered gas molecules from forming while it was hot. The density is an input. So fast a quench leaves far more dangling bonds than a real film has, and the composition may really crystallise or unmix.", "caution": "Some of these results are doubtful; see the notes after them.", "remarks": ["Some of these results are doubtful; see the notes after them."], "cell": "Number 4 of 5. One cell's values scatter about the glass's.", "atoms_in_the_cell": {"C": 47, "H": 8, "N": 28, "Si": 22}, "structure": {"method": "A learned potential's quench, last relaxed in r²SCAN+rVV10 by our DFT code.", "cubic_cell_side_angstrom": 9.692, "positions_angstrom": {"C": [[5.02, 6.15, 3.43], [1.42, 6.89, 4.2], [1.85, 2.47, 1.56], [5.7, 1.15, 2.15], [0.83, 3.37, 2.09], [7.57, 5.22, 2.77], [7.43, 6.25, 3.8], [9.28, 9.22, 4.8], [6.16, 6.93, 3.58], [0.07, 4.98, 3.68], [6.7, 7.77, 6.55], [1.22, 4.36, 3.05], [8.16, 1.45, 2.31], [0.67, 8.68, 5.76], [2.91, 2.37, 2.44], [2.59, 0.53, 3.96], [3.77, 8.14, 3.75], [1.61, 8.15, 4.75], [4.85, 8.87, 3.27], [7.33, 8.96, 2.96], [8.64, 7.1, 3.91], [8.0, 2.67, 1.76], [5.13, 4.85, 2.71], [6.67, 3.28, 1.89], [2.69, 8.88, 4.25], [8.48, 8.49, 3.95], [2.49, 4.67, 3.32], [5.63, 2.62, 2.42], [7.31, 8.93, 6.77], [7.38, 5.51, 5.18], [6.46, 4.73, 1.97], [7.0, 0.75, 2.94], [3.41, 1.07, 2.95], [0.13, 6.41, 4.01], [4.61, 0.45, 2.77], [7.49, 6.49, 6.33], [6.1, 8.26, 3.35], [8.55, 6.19, 7.12], [8.74, 4.62, 2.74], [3.3, 3.41, 3.46], [4.86, 3.5, 3.4], [9.15, 3.52, 1.92], [2.62, 6.0, 4.01], [7.83, 0.41, 7.01], [5.24, 7.87, 6.97], [3.83, 6.76, 3.71], [4.46, 8.98, 6.8]], "H": [[4.33, 4.87, 1.96], [5.94, 0.5, 4.64], [6.41, 5.04, 5.15], [1.13, 9.59, 6.17], [4.79, 0.06, 6.11], [2.63, 9.32, 1.79], [1.37, 5.48, 1.05], [3.62, 5.79, 0.62]], "N": [[1.24, 6.16, 0.31], [3.73, 6.79, 0.74], [1.66, 1.39, 4.58], [0.14, 0.8, 9.51], [9.1, 4.84, 7.03], [3.41, 4.11, 8.28], [2.66, 1.33, 8.39], [9.08, 8.05, 0.9], [1.99, 6.1, 7.02], [9.44, 0.89, 2.5], [4.44, 9.2, 9.57], [1.84, 8.79, 1.47], [2.01, 8.31, 8.5], [6.49, 7.17, 0.44], [3.98, 2.28, 6.11], [4.79, 6.94, 7.95], [1.81, 3.92, 5.96], [6.51, 2.98, 6.38], [9.23, 7.07, 7.98], [6.03, 4.67, 8.59], [5.27, 1.99, 8.7], [8.89, 2.53, 5.07], [7.97, 2.64, 8.66], [0.88, 3.42, 8.7], [6.67, 1.14, 4.35], [8.43, 5.22, 9.66], [7.15, 0.12, 0.04], [4.51, 4.97, 6.0]], "Si": [[8.91, 4.28, 5.32], [1.05, 7.54, 7.27], [4.66, 5.24, 7.71], [1.79, 4.44, 7.66], [1.42, 1.94, 9.45], [0.02, 1.23, 4.21], [2.6, 2.67, 5.16], [6.45, 3.08, 8.11], [5.13, 3.4, 5.41], [4.94, 7.56, 9.56], [7.46, 8.45, 1.07], [2.82, 5.36, 5.72], [2.24, 7.53, 0.37], [3.82, 2.45, 7.87], [7.51, 1.73, 5.71], [9.36, 6.64, 9.65], [6.77, 5.46, 0.26], [8.99, 3.99, 8.57], [3.29, 9.4, 8.23], [8.3, 0.93, 8.75], [5.58, 0.78, 0.21], [0.32, 9.49, 1.25]]}}, "density": {"method": "It's an input.", "g_per_cm3": 2.89}, "pressure": {"method": "The static pressure at that density, in r²SCAN+rVV10 by our DFT code.", "known_error": "It was within 1.5 GPa of VASP's in 19 films. It depends on the quench, and isn't a prediction of a deposited film's stress.", "gpa": 8.3}, "thermal_conductivity": {"method": "Calculated by the harmonic theory of Allen and Feldman, in r²SCAN+rVV10 without spin, by our plane-wave PAW DFT code. That relaxed the cell's atoms again at its volume, to 0.003 eV/Å, and found its force constants by perturbation theory, at 500 eV and the k-point (¼, ¼, ¼). They were interpolated to 4×4×4 wavevectors. The long-ranged forces of the Born charges are left out in this cell, and the levels there are smeared by 0.05 eV. A mode's diffusivity sums its couplings to the others by the heat flux, and we gave that sum's delta function a Gaussian's standard deviation of 2.3 meV, which is four spacings of the lower half of the modes. The modes have Bose–Einstein statistics, and the structure is frozen at every temperature. Anharmonicity, the long free paths of sound waves, any electrons' heat and a film's interfaces are left out.", "known_error": "It failed its check, and can read far too low. For 17 films of silicon nitride, silicon and carbon at room temperature, it gave a median 0.7 of the measured value, and 0.4 to 1.0 for eight in ten. It told them apart no better than one constant does. Hydrogenated silicon came out at a third of the measured value, and a bulk diamond-like carbon at under a tenth. Three carbon films read 0.8 to 1.5 at room temperature, and 0.4 to 0.9 at 100 K.", "cautions": ["Some of these results are doubtful; see the notes after them."], "at_300_k_w_per_m_k": 1.52, "along_x_y_and_z_at_300_k_w_per_m_k": [1.92, 1.81, 0.845], "by_temperature_w_per_m_k": {"100 K": 0.458, "150 K": 0.791, "200 K": 1.08, "250 K": 1.33, "300 K": 1.52, "400 K": 1.8, "500 K": 1.99, "600 K": 2.1}, "notes_on_the_results": {"cautions": ["In this cell, halving or doubling the Gaussian changes the value at 100 K by 23%.", "Its response to a field was very uneven, or off by over 10% by the program's estimate, so it was run again without the field."]}}, "notes_on_the_results": {"caution": ["Some or all of this glass's cells have partly unmixed, into domains about as wide as a cell. So the values can depend on the cell's size, and needn't be a uniform glass's."], "remarks": ["1 of the 6 melts ended with crystallites or stacked layers, and is left out."]}, "run_times": ["r²SCAN+rVV10 relaxation, perturbation theory with a field and Allen–Feldman sums in our DFT code (105 atoms): 565 s on 16 vCPUs (AMD EPYC).", "r²SCAN+rVV10 relaxation, perturbation theory and Allen–Feldman sums in our DFT code (105 atoms): 401 s on 16 vCPUs (AMD EPYC)."]}